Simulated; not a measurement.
{"formula": "Mg3MnO4", "space_group": "Pmmm", "property": "effective masses", "method": {"name": "r²SCAN+U without spin–orbit coupling or phonons, as the bare bands' conductivity masses, averaged over each edge's carriers at 300 K", "program": "The DFT code and BoltzTraP2 26.3.1", "known_error": "We have no test on magnets, whose masses depend strongly on the functional and the U."}, "notes": ["A carrier's mass is the harmonic mean over directions.", "The distance to the next band is the least at one k-point, among the states within 0.1 eV of the edge.", "The moments are held in their order, which a real crystal may have lost at 300 K. Another order, even of nearly the same energy, can halve or double a heavy mass.", "These masses can depend strongly on the U, and with the same U two codes differed by a quarter in one of our tests. Real carriers in such a crystal may hop as small polarons, which are left out.", "The remaining notes are on the crystal's structure and ground state.", "In our tests on oxides of divalent Mn or Ni, the gap in r²SCAN with a U was mostly too narrow, by up to 1.8 eV.", "r²SCAN+U can choose the wrong magnetic order, or give one to a crystal that really has none."], "structure": {"cell": {"a": 3.011, "b": 4.275, "c": 6.062}, "sites": [["Mg", "1a", 0, 0, 0], ["Mg", "2t", 0.5, 0.5, 0.2457], ["Mn", "1c", 0, 0, 0.5], ["O", "1e", 0, 0.5, 0], ["O", "1g", 0, 0.5, 0.5], ["O", "2s", 0.5, 0, 0.2368]], "relaxed_in": "r²SCAN+U (U = 1.7 eV on Mn)", "starting_structure": "a calculated one from the Open Quantum Materials Database"}, "values": {"electron_mass_mₑ": 0.36, "electron_masses_by_direction_mₑ": {"along b": 0.36, "along c": 0.36, "along a": 0.37}, "electron_density_of_states_mass_mₑ": 0.36, "effective_density_of_conduction_states_at_300_K_per_cm3": 5.3e+18, "distance_to_the_next_conduction_band_of_its_spin_eV": 1.36, "hole_mass_mₑ": 2.4, "hole_masses_by_direction_mₑ": {"along b": 1.9, "along a": 2.5, "along c": 3.4}, "hole_density_of_states_mass_mₑ": 6.6, "effective_density_of_valence_states_at_300_K_per_cm3": 4.3e+20, "distance_to_the_next_valence_band_of_its_spin_eV": 0.01}, "ground_state": {"method": "r²SCAN+U", "program": "dft", "energy_above_hull_meV_per_atom": 21, "magnetic_order": "antiferromagnetic"}, "notes_on_the_results": {"notes": ["The magnetic cell is twice as large as the crystal's primitive cell. That folds the bands, so the next band can be the same one, brought from another wavevector."]}, "run_times": {"this_property": ["r²SCAN+U single point with band energies, 6 runs (16 atoms, 245 k-points, spin-polarised): from 12 s (bands at 37 k-points) to 36 s (bands at 320 k-points) on 16 vCPUs (Intel Xeon), summing to 2.2 min.", "BoltzTraP2, band interpolation and Boltzmann transport (16 atoms, 6 bands, 623 irreducible k-points): 27 s on 4 vCPUs (AMD EPYC).", "Together these used 38 vCPU-minutes."]}}